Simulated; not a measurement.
{"formula": "YbU(BO3)2", "space_group": "R-3", "property": "relaxed structure and formation energy", "method": {"name": "r²SCAN+U (U = 1 eV on uranium)", "program": "dft", "known_error": "On oxides and halides of Ce and uranium in our tests, it missed measured formation enthalpies by 0.04 eV per atom on average."}, "notes": ["The hull is built from a list of measured and predicted phases of these elements, in the same method. Most of those were relaxed by a learned potential and then loosely by DFT, which in a few left the potential's cell as it was.", "The energies of the metals with a U, and of O₂, F₂ and Cl₂, each have a shift that is fitted to measured formation enthalpies.", "Our list of phases has no other structure of this formula, so none was compared.", "r²SCAN binds trivalent Yb too weakly, by about 0.6 eV for each Yb atom beyond its usual error, and divalent YbCl₂ by 0.4, in our tests against measurement. It also puts Yb's filled 4f levels too high, which narrows the gap of a compound of divalent Yb or closes it.", "The moments on uranium are the spins alone, without the orbital moment, which opposes the spin and is usually as large or larger. The real moments on uranium, and their order, may be quite different, or they may vanish.", "Uranium has no stable isotope, so this crystal is radioactive.", "r²SCAN+U can choose the wrong magnetic order, or give one to a crystal that really has none."], "caution": "Some of these results are doubtful; see the notes after them.", "structure": {"cell": {"a": 5.042, "c": 17.065}, "sites": [["Yb", "3a", 0, 0, 0], ["U", "3b", 0, 0, 0.5], ["B", "6c", 0, 0, 0.2513], ["O", "18f", -0.0077, 0.2694, 0.2505]], "relaxed_in": "r²SCAN+U (U = 1 eV on uranium)", "before_relaxation": {"source": "a calculated one from the Alexandria database", "space_group": "R-3", "cell": {"a": 5.028, "c": 17.013}, "sites": [["Yb", "3a", 0, 0, 0], ["U", "3b", 0, 0, 0.5], ["B", "6c", 0, 0, 0.2492], ["O", "18f", 0.0099, 0.2809, 0.2486]]}}, "values": {"formation_energy_eV_per_atom": -3.179, "energy_above_hull_meV_per_atom": 2, "band_gap_eV": 0.0, "states_at_fermi_level_per_eV_per_atom": 0.92, "unenhanced_sommerfeld_coefficient_mJ_per_K2_per_mol_of_atoms": 2.18, "density_g_per_cm3": 7.01, "volume_Å3_per_atom": 12.52, "magnetic_order": "ferrimagnetic", "kind_of_order_is_decided_in_this_method": false, "net_moment_μB_per_formula_unit": 2.0, "dimensions_of_bonding": 3, "is_polar": false, "nearest_neighbours_Å": {"B–O": 1.38, "Yb–O": 2.31, "U–O": 2.36}, "neighbours": {"Yb": "6 O at 2.31 Å [YbO₆ octahedron, angles 86 to 94°]", "U": "6 O at 2.36 Å [UO₆ octahedron]", "B": "3 O at 1.38 Å", "O": "1 B at 1.38 Å, 1 Yb at 2.31 Å and 1 U at 2.36 Å"}, "lowest_mixture_of_other_formulas": [{"formula": "YbBO3", "space_group": "C2/c", "share_of_atoms": 0.381, "formation_energy_eV_per_atom": -3.24, "structure_is_by_analogy": true}, {"formula": "UO2", "space_group": "Cmce", "share_of_atoms": 0.3, "formation_energy_eV_per_atom": -3.696, "structure_is_from": "our own calculations"}, {"formula": "YbB4O7", "space_group": "Pmn2_1", "share_of_atoms": 0.286, "formation_energy_eV_per_atom": -2.843, "structure_is_from": "the Materials Project"}, {"formula": "B6O", "space_group": "R-3m", "share_of_atoms": 0.033, "formation_energy_eV_per_atom": -0.774, "structure_is_from": "the Materials Project"}], "energy_above_that_mixture_meV_per_atom": 2}, "notes_on_the_results": {"notes": ["DFT reaches this structure both by itself and after a learned potential has taken the relaxation's first steps. No distortion of lower symmetry was looked for, except any that an order of spins or orbitals brings, so the crystal may be unstable against one.", "The states at the Fermi level are averaged over about 0.1 eV. Its bands overlap so little that this average may be what gives it most of them, so they and the Sommerfeld coefficient are only rough.", "Through its 6 O, Yb shares corners with 6 U and 6 B. Through its 6 O, U shares corners with 6 Yb and 6 B. Through its 3 O, B shares corners with 3 Yb and 3 U.", "The formation energy is relative to fcc Yb, uranium's fitted energy, α-rhombohedral B and O₂'s fitted energy.", "The magnetic order is undecided, since the lowest states are too close to rank with confidence.", "A distortion to a lower symmetry strains the crystal by up to 0.3% and shifts atoms by up to 0.02 Å, which is averaged out in the structure that is given. Before that averaging, U has 6 O (4 at 2.35 and 2 at 2.38 Å).", "Occupations of the f shells' natural orbitals, out of 1 for each spin, with U = 1 eV on uranium: U, majority 1.00, 0.99, 0.53, 0.08, 0.07, 0.06, 0.00 and minority 0.06 × 3, 0.02 × 2, 0.01, 0.00. These 5f orbitals are found without spin–orbit coupling, which would mix them, so the real states are combinations of them.", "The electrons with a U may settle in several states, and this is the lowest that a search found in this cell. The orbitals with a U have less symmetry than the starting structure, and the atoms were free to follow.", "Any gap is under 0.05 eV, as the valence and conduction bands touch or nearly do.", "Its bands and formation energy have no values with spin–orbit coupling, since the run with it ended with other moments than the run without, which may or may not be the coupling's doing. Those runs have no gap, with the coupling or without it.", "The crystal comes out as a metal with its U, which suits insulators: a U favours moments, and an order of charges or orbitals that would open a gap can be missed."]}, "run_times": {"relaxation_and_ground_state": ["The learned potential PET-OMat, first guess at the structure, which DFT may not use (10 atoms): 8 s on 4 vCPUs (AMD EPYC).", "r²SCAN+U single point, 11 runs (10 atoms): from 47 s (196 k-points, light settings) to 13 min (100 k-points, spin-polarised, light settings) on 4 vCPUs, summing to 43 min.", "r²SCAN+U single point, 23 runs (spin-polarised): from 23 s (10 atoms, 180 k-points, light settings) to 34 min (20 atoms, 384 k-points) on 16 vCPUs, summing to 2.2 h.", "r²SCAN+U single point (20 atoms, 384 k-points, spin-polarised): 14 min on 32 vCPUs (AMD EPYC).", "r²SCAN+U search for the lowest filling of the orbitals, 4 runs (10 atoms, spin-polarised, light settings): from 2.1 min (25 k-points) to 3.2 min (3×3×3 k-mesh) on 4 vCPUs (Intel Xeon), summing to 11 min.", "r²SCAN+U single point, with its SCF unconverged, 5 runs (10 atoms, spin-polarised): from 57 s (81 k-points) to 3.6 min (100 k-points, light settings) on 4 vCPUs, summing to 12 min.", "r²SCAN+U single point, with its SCF unconverged, 2 runs (20 atoms, spin-polarised): 45 s (54 k-points, light settings) and 5.1 min (384 k-points) on 16 vCPUs.", "r²SCAN+U relaxation, 6 runs (10 atoms, spin-polarised): from 34 s (320 k-points, 2 steps) to 15 min (162 k-points, 8 steps) on 16 vCPUs, summing to 36 min.", "r²SCAN+U relaxation, 5 runs (spin-polarised): from 14 min (10 atoms, 360 k-points, 10 steps) to 38 min (20 atoms, 384 k-points, 9 steps) on 32 vCPUs, summing to 2.0 h.", "r²SCAN+U relaxation, with its SCF unconverged, 7 runs (spin-polarised): from 76 s (10 atoms, 360 k-points) to 5.2 min (20 atoms, 384 k-points) on 16 vCPUs, summing to 20 min.", "r²SCAN+U relaxation, stopped by an error (10 atoms, 700 k-points, spin-polarised): 2.2 min on 16 vCPUs (Intel Xeon).", "r²SCAN+U single point with band energies, 2 runs (10 atoms, 770 k-points, spin-polarised): 4.8 min (bands at 29 k-points) and 6.5 min (bands at 894 k-points) on 16 vCPUs (Intel Xeon).", "r²SCAN+U single point with density of states (10 atoms, 180 k-points, 1,440-point k-mesh for the density of states, spin-polarised): 2.1 min on 16 vCPUs (Intel Xeon).", "r²SCAN+U+SOC single point with density of states, with its SCF unconverged (10 atoms, 180 k-points, 1,440-point k-mesh for the density of states): 5.5 min on 16 vCPUs (Intel Xeon).", "r²SCAN+U+SOC single point with density of states (10 atoms, 180 k-points, 1,440-point k-mesh for the density of states): 35 min on 32 vCPUs (Intel Xeon).", "Together these used 150 vCPU-hours."]}}